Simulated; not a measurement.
{"formula": "Tl2TiW3O12", "space_group": "R-3m", "property": "refractive index and optical absorption", "method": {"name": "r²SCAN by independent particles, moved to HSE06's gap, without excitons, local fields, phonons or spin–orbit coupling", "program": "dft", "known_error": "In our tests on 54 crystals with direct gaps over 1.2 eV, it missed the refractive index measured below the gap by 3% on average, while Abbe numbers were about a quarter too high, and absorption near the edge was often only half the measured."}, "notes": ["If p, d or f levels of Tl and W form a band edge, spin–orbit coupling mixes them, which can brighten a weak or forbidden transition, though not one that parity forbids, and can shrink the spread between polarisations.", "The onsets share the error of HSE06's gap. In our tests on 25 oxides of early transition metals to which it gave 2 to 4 eV, HSE06 missed the measured gap, mostly an edge of absorption, by 0.4 eV on average, and was usually too wide.", "Coordinates of k are in the reciprocal axes of the conventional cell.", "The remaining notes are on the crystal's structure and ground state.", "The gap in r²SCAN is typically 20 to 30% too narrow, by our tests.", "With spin–orbit coupling a gap in r²SCAN is usually too narrow, so it needn't be nearer the real one than the gap without."], "caution": "Some of these results are doubtful; see the notes after them.", "values": {"refractive_index_at_long_wavelengths": 2.33, "electronic_permittivity": 5.41, "refractive_index_at_589_nm": 2.44, "refractive_index_at_589_nm_by_polarisation": {"across c": 2.41, "along c": 2.52}, "birefringence_at_long_wavelengths": 0.095, "birefringence_at_589_nm": 0.109, "abbe_number": 16, "onset_of_direct_absorption_at_1_per_μm_eV": 4.12, "onset_above_band_gap_eV": 0.21, "onset_of_direct_absorption_at_10_per_μm_eV": 4.52, "direct_absorption_at_589_nm_per_μm": 0, "efficiency_of_an_ideal_solar_cell_0.5_μm_thick_by_direct_absorption_percent": 0.0}, "structure": {"cell": {"a": 7.262, "c": 17.625}, "sites": [["Tl", "6c", 0, 0, 0.3502], ["Ti", "3a", 0, 0, 0], ["W", "9d", 0.5, 0, 0.5], ["O", "18h", 0.1227, 0.8773, 0.1884], ["O", "18h", 0.1255, 0.8745, 0.9356]], "relaxed_in": "r²SCAN", "starting_structure": "a calculated one from the Alexandria database"}, "ground_state": {"method": "r²SCAN", "program": "dft", "energy_above_hull_meV_per_atom": 26, "magnetic_order": "none"}, "notes_on_the_results": {"notes": ["Every transition is moved up by 0.95 eV, which makes the least direct gap 3.94 eV, as in HSE06. The band gap in HSE06 is 3.91 eV, and without phonons nothing is absorbed between the two.", "The transition across r²SCAN's least direct gap, at a point near k = (0.35, 0.35, 0), is weak: its Kane energy 2|p|²/m is 0.03 eV, as a mean over polarisations (0.00 across c and 0.08 along c). The first transition at that point whose mean Kane energy is 1 eV or more lies 0.91 eV higher.", "Some polarisation reaches 1 per μm at 4.11 eV, and at 4.26 eV all of them do, a spread of 0.15 eV. By axis, it is first reached at 4.11 eV across c and 4.26 eV along c.", "Up to 11 eV, the mean ε₂, smoothed by 0.1 eV, has peaks of 16 at 4.9 eV and 4.4 at 6.6 eV.", "Spin–orbit coupling, which is left out, narrows the least direct gap by 0.08 eV, and may move the onsets by as much.", "The remaining notes are on the crystal's structure and ground state.", "The crystal lies 26 meV per atom above another structure of this formula, one built by analogy with a form of Tl₂TiTe₃O₁₂, in space group C2."]}, "run_times": {"this_property": ["HSE06 single point with band energies (18 atoms, 50 k-points, bands at 6 k-points): 40 s on 16 vCPUs (Intel Xeon).", "r²SCAN single point with independent-particle optics (18 atoms, 4×4×4 k-mesh, 153 bands, k·p interpolation between the k-points): 88 s on 4 vCPUs (Intel Xeon).", "r²SCAN single point with independent-particle optics (18 atoms, 4×4×4 k-mesh, 1 k-point for the optics, 50 empty bands): 26 s on 4 vCPUs (Intel Xeon).", "Together these used 18 vCPU-minutes."]}}